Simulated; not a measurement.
{"material": "Rh₂P on CdSe(10-10)", "family": "metallic compounds on III–V and II–VI semiconductors", "design": {"semiconductor": "CdSe", "face": "(10-10)", "contact": "Rh2P"}, "name": "Rh₂P on CdSe(10-10)", "semiconductor": "CdSe", "semiconductor_face": "(10-10)", "contact": "Rh2P", "contact_structure": "relaxed from COD 1539071", "contact_space_group": "Fm-3m", "spin": "none, so any magnetic order is left out", "terminating_element": null, "segregated_element": null, "method": "Periodic cells of alternating semiconductor and contact, each with two interfaces and its own orientation of the contact, which takes the strain. The learned potential PET-MAD chose each cell's endings and arrangement. Our DFT code then relaxed all but the semiconductor's middle in r²SCAN (PAW, 480 eV). A barrier joins r²SCAN's Fermi level to the bulk's HSE06 band edges through the electrostatic potential in that middle, with spin–orbit coupling in the valence edge. It and the interface energy are means of the cell's two interfaces. The interface energy is against the bulk semiconductor and the strained contact, whose strain energy is the learned potential's, at the chemical potentials given, which are in the middle of any range that is left free, and against the pure element for any added atoms. That with no reservoir has each cell at the potentials that favour it least, of those that the two crystals allow. A relaxation has settled once its forces are under 0.12 eV/Å and the next step promises under 0.03 eV, or once they are under 0.35 eV/Å and two steps have gained under 0.03 eV.", "check_against_measurements": {"summary": "This method failed its comparison with measurements on such contacts. Against 47 published barriers of cleanly laid contacts on III–V crystals, nearly all pure metals and two on an antimony-covered face, it was 0.30 eV off (root mean square), and 0.19 eV too low on average. The difference between two contacts on one crystal was 0.22 eV off, which is worse than the 0.17 eV of predicting none, though the difference between two semiconductors under one metal did beat that. These compounds, the ordered alloys and interface energies are unchecked. So these values are this method's, and aren't known to be a real contact's.", "properties": {}}, "notes": ["with one cell, the barrier is that of the arrangement found, and another search could give a different one", "every interface is clean and at 0 K; the search lets the outer 3 to 4 Å of each crystal mix, which for a reactive metal can take up most or all of the contact, as that may be only 11 Å thick", "the search is short and can miss the lowest arrangement, and the barriers have no image lowering or band bending", "the k-mesh is shifted to leave out the zone's centre, so states at a band's very edge aren't sampled; a negative barrier means that the Fermi level lies in the band, and its size is rough", "VASP supplied the band edges' small steps from the k-mesh to the true extrema, and the spin–orbit shift", "the comparison with measurements above has no II–VI crystal; in a separate one, electron barriers on ZnS, ZnTe and CdTe were nearly 0.4 eV too low"], "caution": "Some of these results are doubtful; see the notes after them.", "electron_barrier_eV": 0.11, "hole_barrier_eV": 1.31, "hse06_band_gap_eV": 1.41, "interface_energy_J_per_m2": 1.36, "interface_energy_with_no_reservoir_J_per_m2": 1.86, "values_are": "means over the cells", "cells_without_a_result": 0, "barrier_standard_error_eV": 0.14, "barrier_standard_error_is": "from the 0.14 eV by which such a contact's cells usually scatter", "chemical_potentials_against_the_elements_eV": {"Cd": -0.76, "Se": -0.76, "Rh": -0.63, "P": -1.27}, "cells": [{"contact_face": "(311)", "contact_strains_percent": [-3.3, -4.9], "area_angstrom2": 92.4, "formula": "Cd42P32Rh55Se42", "electron_barrier_eV": 0.11, "hole_barrier_eV": 1.31, "interface_energy_J_per_m2": 1.36, "k_mesh": [4, 2, 1], "largest_force_eV_per_angstrom": 0.092, "relaxation_settled": true, "thickest_mixed_layer_angstrom": 0.0, "contact_atoms": 87, "contact_atoms_over_3.6_angstrom_from_the_semiconductors": 73, "structure_from_the_learned_potential": {"lattice_angstrom": [[4.346, 7.089, 0.0], [-8.692, 7.089, 0.0], [-0.679, -4.089, 40.166]], "species": ["Rh", "Rh", "Rh", "Rh", "Rh", "Rh", "Rh", "Rh", "P", "P", "P", "P", "Rh", "Rh", "Rh", "Rh", "Rh", "Rh", "Rh", "P", "P", "P", "P", "Se", "Se", "Cd", "Cd", "Cd", "Se", "Cd", "Se", "Se", "Cd", "Cd", "Se", "Se", "Cd", "Se", "Se", "Cd", "Cd", "Cd", "Se", "Cd", "Se", "Cd", "Se", "Cd", "Se", "Cd", "Se", "Cd", "Se", "Cd", "Se", "Cd", "Se", "Cd", "Se", "Cd", "Se", "Cd", "Se", "Cd", "Se", "Cd", "Se", "Cd", "Se", "Cd", "Se", "Cd", "Se", "Cd", "Se", "Cd", "Se", "Cd", "Se", "Cd", "Se", "Cd", "Se", "Cd", "Se", "Cd", "Se", "Cd", "Se", "Cd", "Se", "Cd", "Se", "Cd", "Se", "Se", "Cd", "Cd", "Se", "Se", "Cd", "Cd", "Se", "Se", "Cd", "Cd", "Se", "P", "P", "P", "P", "Rh", "Rh", "Rh", "Rh", "Rh", "Rh", "Rh", "Rh", "P", "P", "P", "P", "Rh", "Rh", "Rh", "Rh", "Rh", "Rh", "Rh", "Rh", "P", "P", "P", "P", "Rh", "Rh", "Rh", "Rh", "Rh", "Rh", "Rh", "Rh", "P", "P", "P", "P", "Rh", "Rh", "Rh", "Rh", "Rh", "Rh", "Rh", "Rh", "P", "P", "P", "P", "Rh", "Rh", "Rh", "Rh", "Rh", "Rh", "Rh", "Rh", "P", "P", "P", "P"], "cartesian_positions_angstrom": [[-3.575, 10.654, -17.114], [4.029, 7.127, -17.11], [-1.374, 3.557, -17.058], [-2.453, 7.1, -16.976], [2.923, 4.864, -16.165], [-4.683, 8.378, -16.102], [1.843, 8.407, -16.052], [-3.596, 4.797, -16.032], [-2.556, 9.065, -15.81], [-3.599, 12.575, -15.821], [-1.427, 5.44, -15.776], [-0.317, 1.948, -15.771], [0.663, 6.152, -15.328], [-6.852, 9.664, -15.315], [-5.793, 6.076, -15.303], [-0.456, 9.597, -15.268], [-8.036, 7.377, -14.528], [-0.469, 3.825, -14.423], [-2.803, 10.909, -14.414], [1.76, 4.52, -14.2], [0.605, 8.031, -14.141], [-5.854, 7.998, -14.094], [-4.938, 4.397, -14.065], [-4.152, 11.403, -12.158], [-0.191, 4.312, -11.906], [-8.562, 6.998, -11.89], [-4.487, 7.53, -11.899], [0.014, 6.952, -11.822], [-4.314, 4.705, -11.819], [-6.471, 10.687, -10.896], [-2.159, 8.044, -10.742], [2.23, 7.816, -10.646], [-2.161, 10.724, -10.599], [-2.244, 3.351, -10.6], [-6.611, 8.061, -10.435], [2.186, 4.399, -8.282], [-2.198, 7.091, -8.23], [-2.206, 4.417, -8.178], [-2.165, 11.526, -8.098], [2.187, 7.041, -8.089], [-6.516, 7.09, -7.975], [0.006, 10.596, -6.866], [-0.026, 7.936, -6.931], [-4.389, 10.658, -6.903], [-4.302, 7.992, -6.884], [0.028, 3.6, -6.924], [-0.031, 0.925, -6.861], [0.0, 7.088, -4.391], [0.0, 4.424, -4.391], [-4.346, 7.088, -4.391], [-4.346, 4.424, -4.391], [-4.346, 14.177, -4.391], [-4.346, 11.513, -4.391], [-2.173, 3.544, -3.136], [2.173, 7.968, -3.136], [-2.173, 10.633, -3.136], [-2.173, 7.968, -3.136], [-6.519, 10.633, -3.136], [-6.519, 7.968, -3.136], [2.173, 7.088, -0.627], [2.173, 4.424, -0.627], [-2.173, 7.088, -0.627], [-2.173, 4.424, -0.627], [-6.519, 7.088, -0.627], [-2.173, 11.513, -0.627], [0.0, 3.544, 0.627], [0.0, 0.879, 0.627], [0.0, 10.633, 0.627], [0.0, 7.968, 0.627], [-4.346, 10.633, 0.627], [-4.346, 7.968, 0.627], [-4.346, 14.177, 3.136], [-4.346, 11.513, 3.136], [0.0, 7.088, 3.136], [0.0, 4.424, 3.136], [-4.346, 7.088, 3.136], [-4.346, 4.424, 3.136], [-6.519, 10.633, 4.391], [-6.519, 7.968, 4.391], [-2.173, 3.544, 4.391], [2.173, 7.968, 4.391], [-2.173, 10.633, 4.391], [-2.173, 7.968, 4.391], [-6.576, 7.127, 6.924], [-2.143, 11.537, 6.914], [2.272, 7.12, 6.907], [2.184, 4.44, 6.869], [-2.168, 7.076, 6.871], [-2.172, 4.422, 6.894], [0.023, 3.421, 8.003], [0.023, 8.016, 8.044], [-4.341, 10.664, 8.102], [-4.329, 7.979, 8.143], [-4.321, 3.581, 8.185], [0.006, 0.813, 8.369], [-0.018, 4.431, 10.442], [0.125, 7.058, 10.46], [-4.417, 6.903, 10.551], [-4.376, 11.688, 10.576], [-4.32, 4.297, 10.8], [0.067, 0.135, 11.149], [-2.335, 10.467, 11.648], [-2.139, 7.764, 11.768], [-6.242, 8.225, 11.861], [2.134, 3.836, 11.881], [-2.008, 3.475, 11.952], [1.957, 7.942, 12.108], [-1.462, 7.505, 14.045], [-0.468, 3.872, 14.063], [-8.138, 7.366, 14.122], [-2.595, 10.927, 14.157], [0.735, 8.116, 14.39], [-5.894, 8.067, 14.388], [-4.751, 4.516, 14.441], [1.709, 4.49, 14.487], [-0.558, 5.811, 15.234], [0.506, 2.21, 15.286], [-2.73, 12.855, 15.306], [-1.593, 9.311, 15.356], [-4.927, 6.406, 15.715], [0.534, 9.965, 15.774], [1.58, 6.423, 15.759], [-6.034, 9.936, 15.757], [-2.771, 7.044, 16.02], [-3.86, 10.57, 16.078], [-1.667, 3.519, 16.077], [3.741, 7.029, 16.111], [-4.99, 8.302, 17.023], [1.552, 8.337, 17.076], [-3.878, 4.789, 17.072], [2.636, 4.772, 17.078], [-1.724, 5.427, 17.409], [-2.822, 8.939, 17.441], [-3.904, 12.488, 17.45], [-0.642, 1.878, 17.439], [-0.656, 9.597, 17.932], [-6.096, 6.034, 17.898], [1.507, 2.498, 17.885], [0.425, 6.056, 17.879], [-2.921, 10.845, 18.769], [-8.351, 7.311, 18.766], [-0.737, 3.778, 18.769], [-1.83, 7.301, 18.758], [0.333, 7.95, 19.23], [-5.103, 4.398, 19.23], [-6.192, 7.943, 19.197], [1.426, 4.41, 19.197], [-2.937, 5.032, 19.632], [-4.029, 8.575, 19.608], [-5.104, 12.132, 19.636], [-1.847, 1.502, 19.633], [-5.199, 6.302, 20.511], [-6.284, 9.85, 20.497], [1.331, 6.306, 20.526], [0.252, 9.844, 20.561], [-1.935, 3.397, 20.947], [-3.027, 6.938, 20.923], [-4.115, 10.482, 20.926], [3.494, 6.946, 20.933], [-0.864, 7.569, 21.399], [-1.948, 11.108, 21.381], [-7.39, 7.584, 21.364], [0.226, 4.044, 21.391], [-3.116, 8.84, 22.245], [-4.2, 12.39, 22.248], [-0.953, 1.753, 22.248], [-2.038, 5.285, 22.259], [0.122, 5.93, 22.726], [-0.941, 9.455, 22.743], [-6.403, 5.925, 22.687], [1.199, 2.409, 22.692]]}, "structure_relaxed_in_r2scan": {"lattice_angstrom": [[4.346, 7.089, 0.0], [-8.692, 7.089, 0.0], [-0.719, -4.09, 40.218]], "species": ["Rh", "Rh", "Rh", "Rh", "Rh", "Rh", "Rh", "Rh", "P", "P", "P", "P", "Rh", "Rh", "Rh", "Rh", "Rh", "Rh", "Rh", "P", "P", "P", "P", "Se", "Se", "Cd", "Cd", "Cd", "Se", "Cd", "Se", "Se", "Cd", "Cd", "Se", "Se", "Cd", "Se", "Se", "Cd", "Cd", "Cd", "Se", "Cd", "Se", "Cd", "Se", "Cd", "Se", "Cd", "Se", "Cd", "Se", "Cd", "Se", "Cd", "Se", "Cd", "Se", "Cd", "Se", "Cd", "Se", "Cd", "Se", "Cd", "Se", "Cd", "Se", "Cd", "Se", "Cd", "Se", "Cd", "Se", "Cd", "Se", "Cd", "Se", "Cd", "Se", "Cd", "Se", "Cd", "Se", "Cd", "Se", "Cd", "Se", "Cd", "Se", "Cd", "Se", "Cd", "Se", "Se", "Cd", "Cd", "Se", "Se", "Cd", "Cd", "Se", "Se", "Cd", "Cd", "Se", "P", "P", "P", "P", "Rh", "Rh", "Rh", "Rh", "Rh", "Rh", "Rh", "Rh", "P", "P", "P", "P", "Rh", "Rh", "Rh", "Rh", "Rh", "Rh", "Rh", "Rh", "P", "P", "P", "P", "Rh", "Rh", "Rh", "Rh", "Rh", "Rh", "Rh", "Rh", "P", "P", "P", "P", "Rh", "Rh", "Rh", "Rh", "Rh", "Rh", "Rh", "Rh", "P", "P", "P", "P", "Rh", "Rh", "Rh", "Rh", "Rh", "Rh", "Rh", "Rh", "P", "P", "P", "P"], "cartesian_positions_angstrom": [[-3.57, 10.631, -17.118], [4.014, 7.111, -17.139], [-1.379, 3.553, -17.055], [-2.462, 7.077, -16.976], [2.942, 4.856, -16.16], [-4.671, 8.364, -16.094], [1.864, 8.394, -16.029], [-3.583, 4.783, -16.02], [-2.551, 9.027, -15.812], [-3.584, 12.571, -15.858], [-1.438, 5.442, -15.782], [-0.288, 1.944, -15.823], [0.652, 6.124, -15.329], [-6.848, 9.648, -15.289], [-5.805, 6.054, -15.3], [-0.467, 9.583, -15.276], [-8.046, 7.374, -14.567], [-0.464, 3.811, -14.443], [-2.782, 10.875, -14.46], [1.768, 4.502, -14.214], [0.625, 8.028, -14.154], [-5.837, 7.969, -14.07], [-4.944, 4.386, -14.072], [-4.195, 11.402, -12.155], [-0.206, 4.325, -11.915], [-8.523, 7.002, -11.905], [-4.472, 7.53, -11.896], [0.016, 6.966, -11.81], [-4.312, 4.724, -11.808], [-6.487, 10.716, -10.884], [-2.153, 8.078, -10.738], [2.246, 7.845, -10.659], [-2.172, 10.767, -10.624], [-2.258, 3.382, -10.593], [-6.611, 8.084, -10.423], [2.178, 4.419, -8.264], [-2.196, 7.103, -8.248], [-2.208, 4.43, -8.155], [-2.171, 11.53, -8.092], [2.192, 7.064, -8.116], [-6.524, 7.094, -7.99], [-0.001, 10.595, -6.874], [-0.023, 7.937, -6.927], [-4.394, 10.652, -6.914], [-4.302, 7.99, -6.881], [0.024, 3.6, -6.933], [-0.032, 0.93, -6.851], [0.0, 7.088, -4.391], [0.0, 4.424, -4.391], [-4.346, 7.088, -4.391], [-4.346, 4.424, -4.391], [-4.346, 14.177, -4.391], [-4.346, 11.513, -4.391], [-2.173, 3.544, -3.136], [2.173, 7.968, -3.136], [-2.173, 10.633, -3.136], [-2.173, 7.968, -3.136], [-6.519, 10.633, -3.136], [-6.519, 7.968, -3.136], [2.173, 7.088, -0.627], [2.173, 4.424, -0.627], [-2.173, 7.088, -0.627], [-2.173, 4.424, -0.627], [-6.519, 7.088, -0.627], [-2.173, 11.513, -0.627], [0.0, 3.544, 0.627], [0.0, 0.879, 0.627], [0.0, 10.633, 0.627], [0.0, 7.968, 0.627], [-4.346, 10.633, 0.627], [-4.346, 7.968, 0.627], [-4.346, 14.177, 3.136], [-4.346, 11.513, 3.136], [0.0, 7.088, 3.136], [0.0, 4.424, 3.136], [-4.346, 7.088, 3.136], [-4.346, 4.424, 3.136], [-6.519, 10.633, 4.391], [-6.519, 7.968, 4.391], [-2.173, 3.544, 4.391], [2.173, 7.968, 4.391], [-2.173, 10.633, 4.391], [-2.173, 7.968, 4.391], [-6.564, 7.112, 6.925], [-2.144, 11.527, 6.915], [2.274, 7.104, 6.911], [2.195, 4.435, 6.862], [-2.154, 7.072, 6.876], [-2.163, 4.422, 6.885], [0.03, 3.426, 8.011], [0.037, 8.013, 8.028], [-4.344, 10.665, 8.138], [-4.321, 7.983, 8.104], [-4.313, 3.572, 8.181], [0.016, 0.81, 8.34], [0.013, 4.436, 10.432], [0.141, 7.065, 10.464], [-4.364, 6.896, 10.512], [-4.392, 11.651, 10.613], [-4.297, 4.288, 10.775], [0.052, 0.12, 11.096], [-2.307, 10.454, 11.636], [-2.126, 7.776, 11.724], [-6.233, 8.148, 11.817], [2.109, 3.726, 11.914], [-1.99, 3.464, 11.925], [1.991, 7.939, 12.093], [-1.434, 7.5, 14.035], [-0.471, 3.893, 14.028], [-8.134, 7.392, 14.124], [-2.552, 10.938, 14.151], [0.766, 8.116, 14.414], [-5.888, 8.105, 14.386], [-4.723, 4.531, 14.476], [1.73, 4.5, 14.508], [-0.543, 5.821, 15.22], [0.507, 2.23, 15.255], [-2.708, 12.883, 15.27], [-1.57, 9.304, 15.335], [-4.926, 6.423, 15.728], [0.531, 9.958, 15.795], [1.568, 6.413, 15.81], [-6.051, 9.952, 15.79], [-2.777, 7.042, 15.989], [-3.87, 10.584, 16.026], [-1.682, 3.525, 16.056], [3.732, 7.043, 16.09], [-4.972, 8.317, 17.0], [1.564, 8.349, 17.077], [-3.867, 4.798, 17.058], [2.667, 4.791, 17.094], [-1.717, 5.432, 17.408], [-2.81, 8.949, 17.425], [-3.881, 12.503, 17.438], [-0.638, 1.885, 17.442], [-0.651, 9.608, 17.946], [-6.086, 6.04, 17.903], [1.504, 2.507, 17.88], [0.426, 6.061, 17.9], [-2.935, 10.848, 18.75], [-8.354, 7.309, 18.761], [-0.747, 3.779, 18.771], [-1.838, 7.303, 18.75], [0.311, 7.947, 19.263], [-5.125, 4.389, 19.268], [-6.204, 7.94, 19.211], [1.419, 4.415, 19.221], [-2.963, 5.032, 19.643], [-4.043, 8.571, 19.611], [-5.114, 12.137, 19.672], [-1.863, 1.489, 19.649], [-5.209, 6.304, 20.531], [-6.3, 9.841, 20.498], [1.319, 6.306, 20.559], [0.247, 9.836, 20.591], [-1.936, 3.395, 20.927], [-3.04, 6.929, 20.942], [-4.137, 10.472, 20.942], [3.478, 6.942, 20.968], [-0.889, 7.552, 21.452], [-1.972, 11.103, 21.413], [-7.413, 7.576, 21.404], [0.217, 4.042, 21.434], [-3.153, 8.829, 22.265], [-4.221, 12.377, 22.293], [-0.992, 1.76, 22.276], [-2.068, 5.249, 22.287], [0.079, 5.911, 22.784], [-0.986, 9.443, 22.78], [-6.429, 5.909, 22.73], [1.156, 2.389, 22.723]]}}], "notes_on_the_results": {"notes": ["at electron barriers under 0.16 eV the Fermi level is inside r²SCAN's own conduction band, whose electrons may hold the barrier up", "the search could add or remove atoms at the chemical potentials given, as if from a reservoir, and the interface energy includes what that gained; had the two crystals been their only source, with pure elements left over, the same cells would give 1.86 J/m², or less if those elements reacted in turn", "the calculated gap is 0.2 to 0.4 eV narrower than the measured one"]}, "run_times": ["structure search with the learned potential PET-MAD (171 atoms): 1,318 s on 16 vCPUs (AMD EPYC).", "r²SCAN relaxation in our DFT code (171 atoms): 400 s on 16 vCPUs (Intel Xeon).", "r²SCAN single point in our DFT code (171 atoms): 433 s on 60 vCPUs (Intel Xeon)."]}